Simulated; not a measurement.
{"material": "amorphous Al₀.₉Hf₀.₁O₁.₅₅ on GaAs", "family": "amorphous insulators on silicon, germanium and other cubic channels", "design": {"channel": "GaAs", "host": "Al", "guest": "Hf", "share": 0.1, "nitrogen": 0}, "what": "one periodic stack of amorphous Al₀.₉Hf₀.₁O₁.₅₅ and GaAs(001), with two interfaces", "formula": "Al54Ga48Hf6As40O105", "method": "A stack is periodic, with two abrupt interfaces on GaAs(001), and has no native oxide, interlayer, hydrogen or fixed charge. Both of the channel's faces end in Ga. The insulator has just enough extra anions to take the electrons of the faces' cut bonds. The insulator was melted and quenched between the faces by the learned potential PET-MAD, with every mass set to 25 u, under restraints that keep the channel whole, its back bonds free of anions, the anions apart and the film unpolarised. Then r²SCAN relaxed it for up to about eight steps at one k-point, with the channel's inner planes held, and lined up the two sides by the potentials at their atoms. The insulator's edges are medians over 6 cells of the glass alone, which PET-MAD quenched and r²SCAN relaxed. They are from PBE0 with 1/ε∞ of exact exchange, in one snapshot of PET-MAD's zero-point and 300 K vibrations. The channel's edges are HSE06's at r²SCAN's lattice, with the valence edge raised as spin–orbit coupling raises r²SCAN's. The code is our DFT code, but for the channel's lattice and spin–orbit shift and the glass's ε∞, which are VASP's.", "check_against_measurements": {"summary": "This method failed its check, against internal photoemission from one group on 12 channels and photoemission from seven groups on silicon. Between channels, a change in the insulator's conduction edge over the channel's valence edge was 0.68 eV off (root mean square), where 0.5 was allowed and predicting no change gives 0.70. A change of insulator was 0.69 eV off for electrons, against 0.64, and 0.87 for holes, against 0.92. Without silica, both were about twice as far off as predicting no change. Against internal photoemission, the conduction edges of insulators other than silica lay 0.5 eV too low on silicon, on average, and 0.5 eV too high on germanium. Barriers for holes were 0.7 eV too high on average, and Al₂O₃'s and HfO₂'s on silicon 0.9 to 2.3 eV too high. Nine of the alloy channels weren't compared, SiGe among them. The channel's gap, which the barrier for electrons subtracts, is unchecked, as are the density, the permittivity and the bonds.", "properties": {}}, "caveats": ["The potential feels no long-range field, and it sets where the ions near the interface end up, and so the interface's dipole. Melting eight pairs again in r²SCAN moved their mean barriers by up to 0.7 eV, and the standard errors leave that out.", "A stack has a gap if r²SCAN gives it over 0.3 eV at its one k-point. The others are averaged in, and the mean is unsound if they are the majority.", "By our own rule, a cell is partly crystallised if its cations' strongest Bragg peak is over half a perfect crystal's. Glassy ones have 0.15 to 0.4 of it, and some lie between.", "The hybrid's gaps of these glasses can miss those of real films by about 2 eV either way. Silica's is 9.9 eV against a measured 8.9 (Afanas'ev and Stesmans, 2000)."], "against_photoemission": "This very pair wasn't compared. In the check's Al₂O₃ on GaAs, the insulator's conduction edge over the channel's valence edge is 0.12 eV below one group's measured value, and the barrier for holes is 1.19 eV above what follows from that group's gap of the insulator. This design may miss by another amount.", "this_stack": {"electron_barrier_ev": 2.451, "hole_barrier_ev": 3.424, "r2scan_gap_at_one_k_point_ev": 1.469}, "mean_of_all_stacks": {"electron_barrier_ev": 2.441, "hole_barrier_ev": 3.434, "percent_with_a_gap": 100.0}, "partly_crystallised": false, "strongest_bragg_peak_of_the_cations": 0.194, "mean_atom_of_the_channel_faces": {"bonds_to_insulator_anions": 2.062, "bonds_to_insulator_cations": 0.062, "bonds_along_the_face": 0.0, "share_with_under_four_bonds": 0.188}, "largest_force_left_ev_angstrom": 0.045, "quench_ps": 14.1, "structure_from_learned_potential": {"lattice_angstrom": [[11.336, 0.0, 0.0], [0.0, 11.336, 0.0], [0.0, 0.0, 31.67]], "sites_fractional": [["Ga", 0.9004, 0.983, 0.4604], ["Ga", 0.2675, 0.2829, 0.4459], ["Ga", 0.9815, 0.4879, 0.4603], ["Ga", 0.2063, 0.7278, 0.45], ["Ga", 0.5097, 0.9788, 0.4559], ["Ga", 0.7549, 0.2784, 0.445], ["Ga", 0.51, 0.5214, 0.4368], ["Ga", 0.734, 0.7378, 0.4366], ["As", 0.1109, 0.3755, 0.4059], ["As", 0.3847, 0.1268, 0.4105], ["As", 0.0996, 0.8843, 0.4128], ["As", 0.3614, 0.6393, 0.4021], ["As", 0.6252, 0.382, 0.3975], ["As", 0.857, 0.1239, 0.4035], ["As", 0.6181, 0.879, 0.399], ["As", 0.8789, 0.6135, 0.4048], ["Ga", 0.0001, 0.2472, 0.3595], ["Ga", 0.2466, 0.0003, 0.3645], ["Ga", 0.0022, 0.7511, 0.361], ["Ga", 0.244, 0.4976, 0.3601], ["Ga", 0.4964, 0.2452, 0.3585], ["Ga", 0.746, 0.9993, 0.3558], ["Ga", 0.4923, 0.751, 0.3569], ["Ga", 0.7553, 0.5036, 0.356], ["As", 0.125, 0.125, 0.3132], ["As", 0.375, 0.375, 0.3132], ["As", 0.125, 0.625, 0.3132], ["As", 0.375, 0.875, 0.3132], ["As", 0.625, 0.125, 0.3132], ["As", 0.875, 0.375, 0.3132], ["As", 0.625, 0.625, 0.3132], ["As", 0.875, 0.875, 0.3132], ["Ga", 0.0, 0.0, 0.2685], ["Ga", 0.25, 0.25, 0.2685], ["Ga", 0.0, 0.5, 0.2685], ["Ga", 0.25, 0.75, 0.2685], ["Ga", 0.5, 0.0, 0.2685], ["Ga", 0.75, 0.25, 0.2685], ["Ga", 0.5, 0.5, 0.2685], ["Ga", 0.75, 0.75, 0.2685], ["As", 0.125, 0.375, 0.2237], ["As", 0.375, 0.125, 0.2237], ["As", 0.125, 0.875, 0.2237], ["As", 0.375, 0.625, 0.2237], ["As", 0.625, 0.375, 0.2237], ["As", 0.875, 0.125, 0.2237], ["As", 0.625, 0.875, 0.2237], ["As", 0.875, 0.625, 0.2237], ["Ga", 0.0, 0.25, 0.179], ["Ga", 0.25, 0.0, 0.179], ["Ga", 0.0, 0.75, 0.179], ["Ga", 0.25, 0.5, 0.179], ["Ga", 0.5, 0.25, 0.179], ["Ga", 0.75, 0.0, 0.179], ["Ga", 0.5, 0.75, 0.179], ["Ga", 0.75, 0.5, 0.179], ["As", 0.125, 0.125, 0.1342], ["As", 0.375, 0.375, 0.1342], ["As", 0.125, 0.625, 0.1342], ["As", 0.375, 0.875, 0.1342], ["As", 0.625, 0.125, 0.1342], ["As", 0.875, 0.375, 0.1342], ["As", 0.625, 0.625, 0.1342], ["As", 0.875, 0.875, 0.1342], ["Ga", 0.0013, 0.0, 0.0906], ["Ga", 0.2533, 0.2531, 0.0864], ["Ga", 0.0015, 0.4992, 0.0884], ["Ga", 0.2575, 0.745, 0.089], ["Ga", 0.4943, 0.0061, 0.0901], ["Ga", 0.7555, 0.249, 0.0902], ["Ga", 0.4967, 0.5044, 0.0893], ["Ga", 0.7531, 0.7481, 0.0919], ["As", 0.123, 0.38, 0.0375], ["As", 0.3812, 0.1328, 0.0415], ["As", 0.144, 0.8947, 0.0477], ["As", 0.3624, 0.6065, 0.0414], ["As", 0.6315, 0.3771, 0.0474], ["As", 0.8835, 0.1247, 0.0442], ["As", 0.6273, 0.875, 0.0505], ["As", 0.8829, 0.6363, 0.045], ["Ga", 0.0259, 0.2238, 0.9957], ["Ga", 0.2471, 0.0234, 0.9943], ["Ga", 0.0327, 0.761, 0.0081], ["Ga", 0.1793, 0.517, 0.9789], ["Ga", 0.5232, 0.2489, 0.9987], ["Ga", 0.7297, 0.0176, 0.0079], ["Ga", 0.47, 0.771, 0.0173], ["Ga", 0.7642, 0.4941, 0.0063], ["O", 0.2201, 0.756, 0.5091], ["O", 0.6294, 0.3156, 0.582], ["Al", 0.768, 0.4507, 0.6686], ["O", 0.4433, 0.5949, 0.543], ["Al", 0.6308, 0.6071, 0.7998], ["Al", 0.4053, 0.7017, 0.5799], ["O", 0.6283, 0.7401, 0.5403], ["Al", 0.3011, 0.6449, 0.9027], ["Al", 0.1072, 0.6163, 0.5252], ["O", 0.821, 0.8743, 0.561], ["O", 0.058, 0.7149, 0.5665], ["O", 0.7973, 0.4733, 0.9528], ["O", 0.7794, 0.2357, 0.7447], ["O", 0.8413, 0.7279, 0.7397], ["Al", 0.4074, 0.9113, 0.9278], ["Al", 0.9047, 0.3302, 0.746], ["Al", 0.6129, 0.2654, 0.6897], ["O", 0.7639, 0.9635, 0.7405], ["Hf", 0.0181, 0.6742, 0.9175], ["O", 0.3872, 0.8984, 0.4752], ["O", 0.9733, 0.8172, 0.9569], ["Al", 0.7001, 0.7018, 0.7124], ["Al", 0.889, 0.0214, 0.8333], ["Al", 0.8529, 0.4666, 0.5558], ["Al", 0.0452, 0.323, 0.8449], ["Al", 0.8583, 0.7242, 0.8419], ["Al", 0.3037, 0.8856, 0.5194], ["Al", 0.6032, 0.0808, 0.6204], ["Al", 0.4763, 0.2797, 0.5924], ["O", 0.314, 0.6142, 0.8463], ["Al", 0.4178, 0.7437, 0.8429], ["Al", 0.4123, 0.1738, 0.8528], ["O", 0.0979, 0.4972, 0.6211], ["O", 0.4771, 0.3588, 0.9626], ["O", 0.8868, 0.4533, 0.7113], ["Al", 0.8363, 0.4474, 0.834], ["O", 0.3828, 0.8532, 0.5673], ["Al", 0.5315, 0.452, 0.7428], ["O", 0.3377, 0.2474, 0.9025], ["O", 0.5007, 0.2835, 0.7348], ["O", 0.4159, 0.084, 0.798], ["O", 0.0557, 0.8102, 0.7811], ["O", 0.5358, 0.4667, 0.4926], ["O", 0.6216, 0.9874, 0.5094], ["Hf", 0.102, 0.6692, 0.6304], ["Al", 0.999, 0.9385, 0.6566], ["O", 0.8457, 0.0893, 0.5053], ["Al", 0.9375, 0.1586, 0.9011], ["Al", 0.2954, 0.996, 0.8152], ["O", 0.9821, 0.9777, 0.5983], ["Al", 0.3934, 0.2114, 0.7664], ["Al", 0.7093, 0.855, 0.5224], ["O", 0.8064, 0.8476, 0.4768], ["O", 0.7493, 0.2868, 0.6571], ["Al", 0.5579, 0.3644, 0.84], ["O", 0.1788, 0.4005, 0.8348], ["O", 0.3425, 0.3815, 0.6027], ["Al", 0.7028, 0.112, 0.525], ["O", 0.1396, 0.6746, 0.9765], ["O", 0.1737, 0.4542, 0.7279], ["O", 0.7109, 0.4941, 0.5342], ["Al", 0.2837, 0.5541, 0.7349], ["O", 0.4627, 0.3099, 0.538], ["Al", 0.7263, 0.2012, 0.8546], ["O", 0.221, 0.2872, 0.6663], ["O", 0.49, 0.2774, 0.65], ["Hf", 0.155, 0.7209, 0.823], ["Al", 0.9023, 0.8727, 0.76], ["O", 0.159, 0.8424, 0.656], ["O", 0.6361, 0.8285, 0.6889], ["O", 0.6342, 0.4241, 0.7001], ["Al", 0.3255, 0.447, 0.824], ["O", 0.1449, 0.1402, 0.9709], ["O", 0.0363, 0.5082, 0.9428], ["O", 0.2795, 0.0024, 0.9378], ["O", 0.8201, 0.4524, 0.6117], ["O", 0.5557, 0.7114, 0.8277], ["O", 0.7413, 0.0794, 0.8191], ["O", 0.0011, 0.66, 0.8496], ["O", 0.2048, 0.6544, 0.7696], ["Al", 0.3602, 0.3593, 0.6583], ["Al", 0.1597, 0.1681, 0.6354], ["O", 0.7604, 0.1483, 0.9055], ["Al", 0.93, 0.2253, 0.5117], ["Hf", 0.0991, 0.0688, 0.7418], ["O", 0.6194, 0.6455, 0.4619], ["O", 0.3509, 0.4261, 0.4539], ["Al", 0.8685, 0.8887, 0.9242], ["O", 0.6712, 0.2438, 0.4977], ["Al", 0.6129, 0.3652, 0.5272], ["Hf", 0.1492, 0.7844, 0.7246], ["O", 0.5283, 0.9919, 0.9112], ["O", 0.9546, 0.7796, 0.6332], ["O", 0.2694, 0.0307, 0.5435], ["O", 0.8719, 0.3021, 0.5569], ["O", 0.6237, 0.0979, 0.6762], ["O", 0.851, 0.7528, 0.8971], ["Al", 0.3921, 0.3851, 0.9189], ["O", 0.1584, 0.0315, 0.7969], ["O", 0.9358, 0.3844, 0.7977], ["Hf", 0.3597, 0.4366, 0.5159], ["O", 0.778, 0.5965, 0.8241], ["O", 0.9652, 0.5265, 0.523], ["O", 0.2403, 0.9465, 0.7215], ["O", 0.9378, 0.2606, 0.9472], ["O", 0.931, 0.9966, 0.8897], ["Al", 0.1874, 0.1666, 0.535], ["O", 0.0919, 0.203, 0.8876], ["O", 0.3063, 0.8394, 0.822], ["O", 0.7552, 0.9543, 0.9534], ["O", 0.1693, 0.7242, 0.894], ["O", 0.0597, 0.1513, 0.5078], ["Al", 0.2246, 0.1363, 0.9087], ["O", 0.4012, 0.7678, 0.8999], ["O", 0.0507, 0.6561, 0.6943], ["O", 0.296, 0.5145, 0.9345], ["O", 0.0752, 0.0819, 0.6705], ["O", 0.9385, 0.4173, 0.8759], ["O", 0.857, 0.8629, 0.8174], ["Al", 0.186, 0.4061, 0.5902], ["Al", 0.1659, 0.3098, 0.7193], ["Al", 0.9608, 0.8289, 0.5804], ["O", 0.0044, 0.9086, 0.715], ["O", 0.6443, 0.9319, 0.6156], ["O", 0.3021, 0.6903, 0.7021], ["Al", 0.3752, 0.6312, 0.6585], ["O", 0.3028, 0.0643, 0.8648], ["O", 0.4958, 0.6939, 0.6294], ["Al", 0.789, 0.0978, 0.7664], ["Al", 0.7729, 0.2974, 0.6025], ["O", 0.7334, 0.1157, 0.5847], ["Al", 0.8154, 0.9839, 0.6021], ["O", 0.2032, 0.497, 0.5437], ["O", 0.2835, 0.656, 0.6139], ["Al", 0.9079, 0.6104, 0.7071], ["O", 0.6252, 0.1263, 0.9813], ["O", 0.5942, 0.4546, 0.796], ["O", 0.3886, 0.493, 0.6848], ["O", 0.4497, 0.4434, 0.8707], ["O", 0.7183, 0.3589, 0.8509], ["O", 0.3976, 0.3004, 0.8146], ["Al", 0.2752, 0.9442, 0.6669], ["O", 0.4783, 0.1145, 0.5903], ["O", 0.2577, 0.2775, 0.5055], ["O", 0.3873, 0.4947, 0.7707], ["O", 0.8917, 0.3367, 0.4727], ["O", 0.1521, 0.2452, 0.5854], ["Al", 0.6509, 0.0621, 0.9297], ["O", 0.5634, 0.213, 0.8589], ["O", 0.4185, 0.9187, 0.6463], ["O", 0.6052, 0.6231, 0.745], ["O", 0.0315, 0.2428, 0.7342], ["Al", 0.5487, 0.8349, 0.6426], ["Al", 0.7132, 0.9699, 0.689], ["Al", 0.3664, 0.0012, 0.5906], ["O", 0.2656, 0.0584, 0.6283], ["O", 0.2531, 0.198, 0.7426], ["Al", 0.5977, 0.6054, 0.517], ["O", 0.9382, 0.0419, 0.7783], ["O", 0.9087, 0.1935, 0.8471], ["O", 0.8387, 0.983, 0.6574], ["Al", 0.9202, 0.409, 0.9305], ["O", 0.1074, 0.6025, 0.469], ["O", 0.7751, 0.6118, 0.6757], ["O", 0.4034, 0.8668, 0.9812]]}, "structure_after_r2scan": {"lattice_angstrom": [[11.336, 0.0, 0.0], [0.0, 11.336, 0.0], [0.0, 0.0, 31.67]], "sites_fractional": [["Ga", 0.9042, 0.9747, 0.4579], ["Ga", 0.2682, 0.2759, 0.4447], ["Ga", 0.9817, 0.48, 0.4591], ["Ga", 0.2045, 0.721, 0.4493], ["Ga", 0.511, 0.9728, 0.4556], ["Ga", 0.7569, 0.2706, 0.4433], ["Ga", 0.5073, 0.513, 0.4355], ["Ga", 0.7327, 0.7308, 0.435], ["As", 0.112, 0.3705, 0.4051], ["As", 0.387, 0.1221, 0.4101], ["As", 0.0978, 0.8803, 0.4129], ["As", 0.3601, 0.6353, 0.402], ["As", 0.6262, 0.3767, 0.3969], ["As", 0.8583, 0.1185, 0.402], ["As", 0.6173, 0.8746, 0.3983], ["As", 0.8791, 0.6085, 0.4042], ["Ga", 0.9981, 0.2448, 0.3591], ["Ga", 0.2464, 0.9985, 0.3647], ["Ga", 0.9997, 0.749, 0.3609], ["Ga", 0.2429, 0.4953, 0.36], ["Ga", 0.4956, 0.2429, 0.3583], ["Ga", 0.7438, 0.9966, 0.3555], ["Ga", 0.4899, 0.7481, 0.3569], ["Ga", 0.7536, 0.5013, 0.3558], ["As", 0.125, 0.125, 0.3132], ["As", 0.375, 0.375, 0.3132], ["As", 0.125, 0.625, 0.3132], ["As", 0.375, 0.875, 0.3132], ["As", 0.625, 0.125, 0.3132], ["As", 0.875, 0.375, 0.3132], ["As", 0.625, 0.625, 0.3132], ["As", 0.875, 0.875, 0.3132], ["Ga", 0.0, 0.0, 0.2685], ["Ga", 0.25, 0.25, 0.2685], ["Ga", 0.0, 0.5, 0.2685], ["Ga", 0.25, 0.75, 0.2685], ["Ga", 0.5, 0.0, 0.2685], ["Ga", 0.75, 0.25, 0.2685], ["Ga", 0.5, 0.5, 0.2685], ["Ga", 0.75, 0.75, 0.2685], ["As", 0.125, 0.375, 0.2237], ["As", 0.375, 0.125, 0.2237], ["As", 0.125, 0.875, 0.2237], ["As", 0.375, 0.625, 0.2237], ["As", 0.625, 0.375, 0.2237], ["As", 0.875, 0.125, 0.2237], ["As", 0.625, 0.875, 0.2237], ["As", 0.875, 0.625, 0.2237], ["Ga", 0.0, 0.25, 0.179], ["Ga", 0.25, 0.0, 0.179], ["Ga", 0.0, 0.75, 0.179], ["Ga", 0.25, 0.5, 0.179], ["Ga", 0.5, 0.25, 0.179], ["Ga", 0.75, 0.0, 0.179], ["Ga", 0.5, 0.75, 0.179], ["Ga", 0.75, 0.5, 0.179], ["As", 0.125, 0.125, 0.1342], ["As", 0.375, 0.375, 0.1342], ["As", 0.125, 0.625, 0.1342], ["As", 0.375, 0.875, 0.1342], ["As", 0.625, 0.125, 0.1342], ["As", 0.875, 0.375, 0.1342], ["As", 0.625, 0.625, 0.1342], ["As", 0.875, 0.875, 0.1342], ["Ga", 0.0034, 0.9978, 0.0901], ["Ga", 0.2543, 0.2507, 0.086], ["Ga", 0.0027, 0.4969, 0.0876], ["Ga", 0.2584, 0.7438, 0.0886], ["Ga", 0.4958, 0.0036, 0.0898], ["Ga", 0.7574, 0.2471, 0.0896], ["Ga", 0.4982, 0.5019, 0.0891], ["Ga", 0.7548, 0.7461, 0.0917], ["As", 0.1235, 0.374, 0.0363], ["As", 0.3825, 0.1292, 0.0404], ["As", 0.1463, 0.8922, 0.0462], ["As", 0.3609, 0.6015, 0.0411], ["As", 0.6322, 0.3738, 0.0463], ["As", 0.8843, 0.1203, 0.0429], ["As", 0.6274, 0.8707, 0.05], ["As", 0.8841, 0.6343, 0.0439], ["Ga", 0.0277, 0.2159, 0.9938], ["Ga", 0.2502, 0.0181, 0.9924], ["Ga", 0.0356, 0.7562, 0.007], ["Ga", 0.1814, 0.5089, 0.9777], ["Ga", 0.527, 0.2432, 0.9976], ["Ga", 0.7307, 0.0109, 0.0071], ["Ga", 0.4712, 0.764, 0.0168], ["Ga", 0.7663, 0.4908, 0.0053], ["O", 0.2195, 0.7496, 0.5075], ["O", 0.6324, 0.3014, 0.5795], ["Al", 0.7686, 0.4357, 0.6679], ["O", 0.4441, 0.5857, 0.5407], ["Al", 0.6309, 0.5937, 0.7982], ["Al", 0.404, 0.6904, 0.5783], ["O", 0.6316, 0.7306, 0.5361], ["Al", 0.3019, 0.6353, 0.9014], ["Al", 0.1071, 0.6036, 0.5242], ["O", 0.8241, 0.8631, 0.5586], ["O", 0.0591, 0.7014, 0.5651], ["O", 0.8032, 0.4678, 0.9522], ["O", 0.7809, 0.2205, 0.7433], ["O", 0.8417, 0.7142, 0.7384], ["Al", 0.4082, 0.9011, 0.9268], ["Al", 0.9055, 0.3154, 0.7453], ["Al", 0.6128, 0.251, 0.6884], ["O", 0.7647, 0.9487, 0.739], ["Hf", 0.0188, 0.6635, 0.9171], ["O", 0.3866, 0.8923, 0.4728], ["O", 0.9752, 0.8091, 0.9554], ["Al", 0.701, 0.6884, 0.7111], ["Al", 0.8866, 0.0077, 0.8325], ["Al", 0.8535, 0.4556, 0.5549], ["Al", 0.0486, 0.3155, 0.8444], ["Al", 0.8573, 0.7109, 0.8415], ["Al", 0.305, 0.8773, 0.5177], ["Al", 0.6051, 0.0675, 0.6186], ["Al", 0.4786, 0.2665, 0.5903], ["O", 0.3158, 0.6034, 0.8448], ["Al", 0.4182, 0.7332, 0.8414], ["Al", 0.4099, 0.1633, 0.8515], ["O", 0.0975, 0.4845, 0.6187], ["O", 0.4842, 0.3487, 0.9593], ["O", 0.8877, 0.4378, 0.7101], ["Al", 0.8367, 0.4337, 0.8329], ["O", 0.3847, 0.8419, 0.565], ["Al", 0.5326, 0.4381, 0.7415], ["O", 0.3364, 0.2391, 0.9008], ["O", 0.5003, 0.2686, 0.7331], ["O", 0.4139, 0.0712, 0.7965], ["O", 0.0548, 0.7952, 0.7798], ["O", 0.5372, 0.4559, 0.4907], ["O", 0.6244, 0.9796, 0.5069], ["Hf", 0.1024, 0.6561, 0.6296], ["Al", 0.9997, 0.9245, 0.6553], ["O", 0.8477, 0.0809, 0.502], ["Al", 0.9345, 0.1477, 0.8992], ["Al", 0.294, 0.9839, 0.8143], ["O", 0.9836, 0.964, 0.5968], ["Al", 0.3927, 0.1984, 0.7653], ["Al", 0.7123, 0.847, 0.5201], ["O", 0.8076, 0.8418, 0.4736], ["O", 0.7495, 0.2727, 0.6553], ["Al", 0.5595, 0.3513, 0.8386], ["O", 0.1801, 0.3929, 0.8329], ["O", 0.3432, 0.3675, 0.6005], ["Al", 0.7062, 0.1036, 0.5234], ["O", 0.1379, 0.6654, 0.9748], ["O", 0.1756, 0.4412, 0.7241], ["O", 0.7125, 0.4837, 0.5323], ["Al", 0.2837, 0.5414, 0.7335], ["O", 0.465, 0.2991, 0.5361], ["Al", 0.726, 0.1861, 0.8529], ["O", 0.2227, 0.2725, 0.6643], ["O", 0.4919, 0.2644, 0.6477], ["Hf", 0.1544, 0.7069, 0.822], ["Al", 0.9029, 0.8586, 0.7594], ["O", 0.159, 0.8297, 0.6541], ["O", 0.6387, 0.8145, 0.6863], ["O", 0.6346, 0.4092, 0.6987], ["Al", 0.3283, 0.4363, 0.8228], ["O", 0.1486, 0.136, 0.968], ["O", 0.0421, 0.4952, 0.9404], ["O", 0.2806, 0.9935, 0.936], ["O", 0.8207, 0.4391, 0.6104], ["O", 0.5547, 0.6989, 0.8251], ["O", 0.7377, 0.0631, 0.8174], ["O", 0.0, 0.6474, 0.8489], ["O", 0.2053, 0.6407, 0.7682], ["Al", 0.3616, 0.3452, 0.6566], ["Al", 0.1602, 0.1538, 0.634], ["O", 0.7582, 0.1366, 0.9043], ["Al", 0.9329, 0.216, 0.5095], ["Hf", 0.0982, 0.0556, 0.7404], ["O", 0.619, 0.6345, 0.4589], ["O", 0.3508, 0.4194, 0.4524], ["Al", 0.8675, 0.8774, 0.9236], ["O", 0.6733, 0.2345, 0.4952], ["Al", 0.6145, 0.3547, 0.5255], ["Hf", 0.1492, 0.7711, 0.7237], ["O", 0.5277, 0.9825, 0.9095], ["O", 0.955, 0.7661, 0.6314], ["O", 0.2718, 0.0211, 0.5419], ["O", 0.8727, 0.2909, 0.5546], ["O", 0.6245, 0.0832, 0.6743], ["O", 0.8503, 0.7413, 0.8965], ["Al", 0.3939, 0.3758, 0.9173], ["O", 0.1575, 0.0159, 0.7949], ["O", 0.9376, 0.3712, 0.7967], ["Hf", 0.3616, 0.4261, 0.5148], ["O", 0.7782, 0.5826, 0.8228], ["O", 0.9653, 0.5146, 0.5215], ["O", 0.2409, 0.9324, 0.7195], ["O", 0.9373, 0.2491, 0.9454], ["O", 0.9298, 0.9845, 0.8886], ["Al", 0.189, 0.156, 0.5335], ["O", 0.0897, 0.1951, 0.8849], ["O", 0.3057, 0.8274, 0.8204], ["O", 0.7543, 0.9434, 0.9528], ["O", 0.1694, 0.7123, 0.8923], ["O", 0.063, 0.1427, 0.5047], ["Al", 0.2225, 0.1287, 0.9077], ["O", 0.4016, 0.7583, 0.8983], ["O", 0.0495, 0.6433, 0.693], ["O", 0.2982, 0.5048, 0.9328], ["O", 0.0746, 0.0683, 0.6686], ["O", 0.9383, 0.4042, 0.8748], ["O", 0.8565, 0.8488, 0.8164], ["Al", 0.1867, 0.3932, 0.5886], ["Al", 0.1666, 0.2963, 0.7175], ["Al", 0.9627, 0.8159, 0.5789], ["O", 0.0043, 0.8942, 0.7137], ["O", 0.6448, 0.9186, 0.6124], ["O", 0.3002, 0.6757, 0.6998], ["Al", 0.3765, 0.6178, 0.6567], ["O", 0.2977, 0.057, 0.8629], ["O", 0.4961, 0.6818, 0.6269], ["Al", 0.7879, 0.0827, 0.7653], ["Al", 0.7749, 0.2845, 0.601], ["O", 0.7364, 0.1027, 0.5826], ["Al", 0.8173, 0.9704, 0.6005], ["O", 0.2036, 0.4847, 0.5418], ["O", 0.2839, 0.6433, 0.6121], ["Al", 0.9079, 0.5955, 0.7067], ["O", 0.6255, 0.1174, 0.9803], ["O", 0.5949, 0.441, 0.7943], ["O", 0.3909, 0.4795, 0.6821], ["O", 0.4506, 0.4317, 0.8685], ["O", 0.7189, 0.3443, 0.8488], ["O", 0.3964, 0.2884, 0.8128], ["Al", 0.2762, 0.9301, 0.6653], ["O", 0.4806, 0.1014, 0.5881], ["O", 0.2599, 0.2673, 0.504], ["O", 0.3881, 0.4819, 0.7686], ["O", 0.8952, 0.3274, 0.47], ["O", 0.1521, 0.2323, 0.5838], ["Al", 0.6499, 0.0514, 0.9292], ["O", 0.5621, 0.2001, 0.8565], ["O", 0.4198, 0.9055, 0.6438], ["O", 0.6057, 0.6088, 0.7432], ["O", 0.0318, 0.2298, 0.7322], ["Al", 0.5509, 0.822, 0.6403], ["Al", 0.7146, 0.9563, 0.6879], ["Al", 0.3684, 0.9884, 0.5895], ["O", 0.266, 0.0444, 0.6265], ["O", 0.2532, 0.1851, 0.741], ["Al", 0.5994, 0.5947, 0.5148], ["O", 0.9371, 0.0272, 0.7771], ["O", 0.9027, 0.1772, 0.8453], ["O", 0.8389, 0.9685, 0.6556], ["Al", 0.923, 0.3984, 0.9297], ["O", 0.1054, 0.5963, 0.4678], ["O", 0.776, 0.5968, 0.6747], ["O", 0.4057, 0.8586, 0.98]]}, "definitions": "The barrier for holes is the channel's valence edge less the insulator's, and that for electrons is the insulator's conduction edge less the channel's. By our own rule, the glass's valence edge passes over one filled level for every 20 anions, which in oxides usually puts it 0.2 to 0.7 eV under the highest, and with nitrogen can put it further. Its conduction edge passes over up to as many empty levels that are spread over fewer than ten atoms.", "run_times": ["r²SCAN and HSE06 on the channel's crystal in our DFT code (8 atoms): 46 s on 16 vCPUs (Intel Xeon).", "melt, quench and vibrations of the glass with PET-MAD, 6 runs (120 atoms): 1,011 to 3,952 s each on 4 vCPUs (AMD EPYC, Intel Xeon).", "r²SCAN relaxation of the glass in our DFT code, 6 runs (120 atoms): 106 to 282 s each on 16 vCPUs (AMD EPYC, Intel Xeon).", "levels of the glass in our DFT code, once with HSE06 and twice with dielectric-dependent PBE0, 6 runs (120 atoms): 231 to 403 s each on 16 vCPUs (AMD EPYC, Intel Xeon).", "melt and quench of the insulator on the channel with PET-MAD, 10 runs (253 atoms): 1,034 to 4,592 s each on 16 vCPUs (AMD EPYC).", "r²SCAN relaxation of the stack in our DFT code, 10 runs (253 atoms): 225 to 399 s each on 16 vCPUs (AMD EPYC, Intel Xeon)."]}